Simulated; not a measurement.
{"formula": "Mg3HgS4", "space_group": "Pmn2_1", "property": "lattice thermal conductivity", "of": {"temperature_K": 600}, "method": {"name": "the phonons' Boltzmann equation with three-phonon, four-phonon and isotope scattering, and wave-like tunnelling between branches, on forces from r²SCAN", "program": "The DFT code, phono3py 4.13 and FourPhonon 1.3, with our own scripts for the force constants", "known_error": "In our tests near 300 K, some in PBEsol, crystals that were too anharmonic for this method or had imaginary modes came out at 0.3 to 4 times the measured value."}, "notes": ["Mg and Hg are ordered here on sites with like surroundings, over which a real sample may mix them at random. The conductivity is the ordered model's. Scattering by disorder is left out, so the disordered alloy's may be several times lower, above all where it mixes unlike masses.", "Wavevectors q are in the reciprocal axes of the conventional cell.", "The values leave out spin–orbit coupling.", "The remaining notes are on the crystal's structure and ground state.", "The gap in r²SCAN is typically 20 to 30% too narrow, by our tests."], "caution": "Some of these results are doubtful; see the notes after them.", "values": {"conductivity_W_per_m_K": null}, "structure": {"cell": {"a": 8.114, "b": 7.025, "c": 6.585}, "sites": [["Mg", "2a", 0, 0.1684, 0], ["Mg", "4b", 0.2501, 0.6662, 0.0005], ["Hg", "2a", 0, 0.8333, 0.4975], ["S", "2a", 0, 0.1791, 0.6277], ["S", "2a", 0, 0.8351, 0.1064], ["S", "4b", 0.2413, 0.3389, 0.1282]], "relaxed_in": "r²SCAN", "starting_structure": "a calculated one from the Alexandria database"}, "ground_state": {"method": "r²SCAN", "program": "dft", "energy_above_hull_meV_per_atom": 29, "magnetic_order": "none"}, "notes_on_the_results": {"notes": ["The conductivity isn't settled, since in displacements as large as thermal motion's at 600 K the cubic forces are 33.3% of the harmonic ones, and we trust force constants of the lattice at rest only up to 30%. Its phonons' widths are on average 4.6% of their frequencies. The fitted force constants give no imaginary phonon.", "The solution itself came to 1.97 W/(m K), as a mean over directions. That and the figures below may be far off, and count as no values. In our tests, crystals that were too anharmonic mostly came out at 0.4 to 0.9 times their measured conductivities, but CuI at 4 times. The force constants were fitted to the forces in 86 randomly displaced supercells, with Born charges found by perturbation theory with r²SCAN.", "By direction, the solution came to 2.06 W/(m K) along a, 1.66 along b and 2.18 along c.", "The heat capacity is 1.71 MJ/(m³ K). In displacements as large as classical thermal motion's, the cubic forces are 33% of the harmonic ones. The strongest bonds set that figure, which says little of a loosely held atom. Over all the modes, most of which carry little heat, the phonons' widths are on average 4.6% of their frequencies, and would be 2.8% without four-phonon scattering. Four-phonon collisions make 31% of the scattering of those that carry the heat.", "Half of the heat is carried by phonons below 31 cm⁻¹, and nine tenths below 164, in a spectrum that reaches 411. Half is carried by free paths of over 20 nm, in modes that hold 0.65% of the heat capacity. Half is carried by phonons that are faster than 2.0 km/s, and half by those that live longer than 12 ps. These medians follow whichever modes still carry the heat, so more scattering can raise them.", "By frequency, in steps of 50 cm⁻¹ from zero, the shares of the heat are 56, 9, 21, 7, 1 and 1%, with 4% above 300. By branch, counted from the lowest at each wavevector, the first 6 carry 24, 22, 9, 0, 0 and 0%, and the other 42 together 44%.", "These are the 8 modes with the largest shares of the heat on this mesh of 441 wavevectors, each with its number of equivalent wavevectors, its frequency, speed and lifetime, and their joint share: branch 1 at q = (0, 1/7, 0), ×2, 15 cm⁻¹, 2.1 km/s, 120 ps, 3.1%; branch 1 at q = (1/7, 0, 0), ×2, 13 cm⁻¹, 2.1 km/s, 130 ps, 3.1%; branch 2 at q = (1/7, 0, 0), ×2, 13 cm⁻¹, 2.2 km/s, 120 ps, 3.1%; branch 1 at q = (1/7, 0, 1/9), ×4, 17 cm⁻¹, 2.0 km/s, 76 ps, 2.9%; branch 3 at q = (0, 1/7, 0), ×2, 31 cm⁻¹, 3.8 km/s, 30 ps, 2.8%; branch 2 at q = (0, 0, 1/9), ×2, 11 cm⁻¹, 1.9 km/s, 150 ps, 2.7%; branch 1 at q = (1/7, 1/7, 1/9), ×8, 22 cm⁻¹, 1.9 km/s, 45 ps, 2.7%; branch 1 at q = (0, 0, 1/9), ×2, 11 cm⁻¹, 1.9 km/s, 140 ps, 2.4%. The modes nearest Γ also stand for the longer waves that the mesh misses, so their shares, and those of the lowest frequencies, depend on the mesh. The four-phonon rates are sampled at random, so the lifetime and share of a mode that is scattered mostly that way can be far off.", "It would be 44% higher without four-phonon scattering, 1% higher with one isotope of each element, and the same by relaxation times, which treat every collision as resisting the flow. Tunnelling between modes gives 15% of it, or 0.29 W/(m K), which is left out of the shares of the heat above. Our own correction for the longest sound waves, which phono3py's mesh samples poorly, gives 14% of the conductivity. In grains of 100 nm, whose walls scatter every phonon, it is 1.42 W/(m K), or 72% as much. Of the heat in those grains, tunnelling aside, half is carried below 100 cm⁻¹ and nine tenths below 190, and the lowest three branches carry 35%. With the bulk crystal's tunnelling, the conductivity within such a grain is 1.51 W/(m K) along a, 1.14 along b and 1.61 along c. Tunnelling isn't calculated again for the mean values without four-phonon scattering, with one isotope of each element and in grains, but is held at 0.29 W/(m K).", "By the fitted force constants, the lowest optical mode at Γ is 37 cm⁻¹, moving the atoms mostly along a, with 87% of its kinetic energy on Hg; and the lowest mode of the waves that double the cell, at q = (0, 1/2, 0), is 32 cm⁻¹, moving the atoms mostly along a, with 82% of its kinetic energy on Hg and 13% on S. Under 40 cm⁻¹ the fit can be off by tens of cm⁻¹, and can hide a weak instability.", "At 600 K its phonons are strongly damped. Heat then also shifts their frequencies, which is left out, and can change the value by a third or more.", "A separate calculation of its harmonic spectrum, by frozen waves, found no imaginary mode at its own wavevectors."]}, "run_times": {"this_property": ["Drawing of randomly displaced supercells: 2 s on 4 vCPUs (AMD EPYC).", "r²SCAN single point, 90 runs: from 9 s (48 atoms, 6 k-points) to 43 s (80 atoms, 12 k-points) on 16 vCPUs, summing to 27 min.", "r²SCAN DFPT permittivity and Born charges with their ground state (16 atoms, 48 k-points, further k-points of its own for the field's response): 29 s on 16 vCPUs (AMD EPYC).", "phono3py and FourPhonon, phonon Boltzmann transport with three-phonon scattering and randomly sampled four-phonon processes, after a fit of force constants to given forces (16 atoms, 441 three-phonon q-points): 2.9 min on 16 vCPUs (Intel Xeon).", "Together these used 8.2 vCPU-hours."]}}